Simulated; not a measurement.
{"formula": "FeHfF6", "space_group": "Immm", "property": "band gap", "method": {"name": "HSE06, without phonons or spin–orbit coupling, but for the values that name the coupling", "program": "dft", "known_error": "In our tests on 44 magnetic insulators of 3d metals, HSE06 missed the measured gap, mostly an edge of absorption, by 0.7 eV on average, and was usually too wide."}, "notes": ["Whether the gap is direct is judged in the zone of the magnetic cell, which is twice as large as the crystal's primitive cell and folds its bands.", "Excitations within a partly filled d shell can absorb light far below this gap.", "That is with the moments along c, and is only an estimate, since a magnet's band edges may be other states in the two methods.", "The remaining notes are on the crystal's structure and ground state.", "r²SCAN+U can choose the wrong magnetic order, or give one to a crystal that really has none.", "With a U, an order of the d orbitals can distort a crystal far more than it really does."], "structure": {"cell": {"a": 5.663, "b": 5.811, "c": 8.168}, "sites": [["Fe", "2a", 0, 0, 0], ["Hf", "2c", 0.5, 0.5, 0], ["F", "4i", 0, 0, 0.2558], ["F", "8n", 0.2501, 0.2562, 0]], "relaxed_in": "r²SCAN+U (U = 2.5 eV on Fe)", "starting_structure": "a calculated one from the Materials Cloud three-dimensional crystals database, as copied in the data set Massive Atomic Diversity"}, "values": {"band_gap_eV": 4.07, "gap_type": "indirect, but nearly direct", "least_direct_gap_eV": 4.1, "band_gap_with_spin_orbit_eV": 4.06, "sizes_of_the_largest_moments_within_atomic_spheres_μB": {"Fe": 3.51}}, "ground_state": {"method": "r²SCAN+U", "program": "dft", "energy_above_hull_meV_per_atom": 17, "band_gap_eV": 3.31, "band_gap_with_spin_orbit_eV": 3.3, "magnetic_order": "antiferromagnetic"}, "notes_on_the_results": {"notes": ["The gap with spin–orbit coupling is HSE06's, less the 0.01 eV that the coupling takes from the gap in r²SCAN+U on this structure.", "The remaining notes are on the crystal's structure and ground state.", "The crystal's relaxation began in space group Fm-3m with 8 atoms in the primitive cell, and didn't keep that symmetry."]}, "run_times": {"this_property": ["HSE06 single point (16 atoms, 24 k-points, spin-polarised): 12 min on 16 vCPUs (Intel Xeon)."]}}